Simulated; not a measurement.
{"formula": "Sr3ZnSn2", "space_group": "Pnma", "property": "Bader charges", "method": {"name": "r²SCAN, with Bader's analysis of the density", "program": "our DFT code", "known_error": "In our tests on over 100 crystals, our DFT code's and VASP's mean charges of an element differed by 0.01 e in the median, and by about 0.3 e at most, in perchlorates, where our DFT code's match a calculation with all the electrons."}, "notes": ["Sites are numbered by element in the order of the structure's list, and are given only where an element's atoms differ by 0.05 e or more.", "A Bader charge is not an oxidation state: in a salt it's usually smaller, and in an alloy it also counts how the atoms share the space.", "Our own script averages the atoms' charges, and gives any maximum of the density on a bond between two like atoms of a non-metal or metalloid to those atoms.", "Electrons between the atoms, as in an electride, count as an atom's unless the density has a maximum there.", "The values leave out spin–orbit coupling."], "values": {"mean_charges_e": {"Sr": 1.33, "Zn": -0.45, "Sn": -1.78}, "charges_of_unlike_sites_e": {"Sn1": -1.93, "Sn2": -1.62}, "mean_basin_volumes_Å3": {"Sr": 23.5, "Zn": 26.3, "Sn": 53.4}}, "structure": {"cell": {"a": 13.075, "b": 4.738, "c": 13.133}, "sites": [["Sr", "4c", 0.0581, 0.25, 0.1205], ["Sr", "4c", 0.2062, 0.25, 0.8078], ["Sr", "4c", 0.3772, 0.25, 0.0593], ["Zn", "4c", 0.1299, 0.25, 0.3711], ["Sn", "4c", 0.3039, 0.25, 0.4899], ["Sn", "4c", 0.4701, 0.25, 0.8151]], "relaxed_in": "r²SCAN", "starting_structure": "a calculated one from the Alexandria database"}, "ground_state": {"method": "r²SCAN", "program": "our DFT code", "energy_above_hull_meV_per_atom": 34, "magnetic_order": "none"}, "run_times": {"this_property": ["Our DFT code, r²SCAN single point with Bader charges (24 atoms, 108 k-points): 35 s on 16 vCPUs (Intel Xeon)."]}}